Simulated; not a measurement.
{"material": "amorphous SiO₂/largely crystalline HfO₂ with an oxide layer of 75% Be and 25% Li", "family": "dipole layers between amorphous silica and largely crystalline hafnia", "design": {"dopant": "Li", "codopant": "Be", "share": 75}, "added_cations_1e14_per_cm2": {"Be": 5.44, "Li": 1.81}, "method": "Learned potentials made this structure. NEP89 quenched the two films, and PET-MAD relaxed them, and then, with every mass set to 25 u, melted the middle of the stack at 5000 K, held it at 3200 K for 4.5 ps, cooled it to 1400 K in 9 ps and then to 100 K, and relaxed it. r²SCAN at 500 eV (PAW, Γ point, dipole correction) then relaxed it for up to 12 steps, towards 0.12 eV/Å. Atoms tagged 0 stayed where the potentials put them, and those tagged 2 moved as one body. The undoped stacks' and crystalline oxides' values were calculated beforehand in the DFT code, with the same PAW files. A threshold shift is the vacuum step of a blank, which is the same stack with a layer of HfO₂, less this stack's.", "check_against_measurements": "This method missed its check: for six elements, differences between mean shifts were 0.32 V off, where 0.25 was allowed and predicting no change gives 0.44. That supports a large change's direction, and not its size. The other quantities are unchecked. No measured shift was compared for Be. No measured shift was compared for Li.", "limits": "There is no silicon channel, gate metal or fixed charge, and the layer was put at the interface by hand. The potentials have no explicit long-range electrostatics. PET-MAD's energies favour large dipoles more than r²SCAN's do, so it probably exaggerates differences between layers. The slab's free faces can set its gap. The melt's height is fixed by an assumed volume for each oxide, which the added thickness mostly repeats.", "note": "This is one small glass. Its step scatters from glass to glass by 0.6 to 1.2 V, depending on the layer, so only the mean of many is a prediction. A state's shares are as the DFT code divides it among the atoms, and another division would give other shares.", "zero_of_the_shifts": "The blank only adds HfO₂ to HfO₂, which should shift nothing, yet its vacuum step lies 0.26 ± 0.05 V from that of the stack with no layer, for an unknown cause. So the zero of these shifts is unsure by about that much, and those from the blank were mostly more negative than the measured ones. This layer's mean shift is negative from the blank and positive from the stack with no layer, so the calculation doesn't show which way it moves a threshold.", "threshold_shift_of_all_cells_V": {"mean": -0.21, "standard_error": 0.079, "cells": 128, "mean_from_the_stack_with_no_layer": 0.055}, "r2SCAN": {"vacuum_step_hafnia_less_silica_eV": -1.622, "slab_gap_eV": 3.781, "highest_filled_state_shares": {"O": 0.94, "Si": 0.0, "Hf": 0.05, "Be": 0.0, "Li": 0.0}, "lowest_empty_state_shares": {"O": 0.46, "Si": 0.0, "Hf": 0.54, "Be": 0.0, "Li": 0.0}, "threshold_shift_V": 0.646, "largest_force_left_eV_per_angstrom": 0.061, "dopants": {"Be": {"effective_coordination_number": 3.03, "oxygen_bond_angstrom": 1.558, "share_of_its_oxygens_on_Si": 0.8, "share_of_its_oxygens_on_Hf": 0.33}, "Li": {"effective_coordination_number": 2.97, "oxygen_bond_angstrom": 2.0, "share_of_its_oxygens_on_Si": 0.43, "share_of_its_oxygens_on_Hf": 0.71}}, "Si_O_Si_bridges": 41, "oxygens_on_one_Si": 15, "O_O_bonds": 0}, "structure_from_the_learned_potentials": {"cell_angstrom": [10.5, 10.5, 28.0], "elements": "O O O O O O Si O Si Si Si O O O O O Si Si Si O O O O O O Si Si Si O O O Si O O O O Si O O O O Si O O O O Si Si O O Si Si O O Si O O O O O Si Si Si Si O O O Si O O O Si O O Hf O O Hf O Hf O O O Hf O Hf O O O O Hf O Hf Hf Hf Hf O O O O O O Hf O O O Hf O Hf O O O O Hf O O Hf Hf O O O Hf O O Hf O Hf O O O Hf Hf O O O Hf Hf O O O O Hf O O O Be Be O O Be O O Li O Be Be O Be Li", "tags": "101110011011010001010010011000100001011110010000100011110011111001010101211122122221221112212111211211222111121122221212211221122111221221112221111111111111111", "positions_angstrom": [[8.234, 2.554, 10.198], [5.072, 6.774, 6.677], [6.435, 5.842, 10.358], [9.368, 3.129, 12.723], [1.85, 8.57, 12.365], [7.881, 7.636, 6.34], [1.552, 8.604, 6.682], [6.713, 8.328, 11.05], [3.217, 6.038, 9.812], [4.148, 9.952, 6.515], [7.173, 10.087, 11.571], [4.312, 7.334, 10.01], [2.979, 3.093, 6.584], [0.385, 1.333, 14.212], [3.766, 5.393, 8.407], [9.77, 1.144, 8.772], [4.413, 2.364, 6.816], [4.744, 10.074, 13.412], [8.202, 1.289, 9.176], [6.938, 3.581, 12.102], [1.189, 4.68, 8.166], [5.832, 3.13, 6.508], [0.015, 10.344, 12.317], [2.469, 7.542, 7.547], [9.342, 5.638, 5.619], [2.816, 7.808, 13.407], [3.315, 1.575, 11.944], [9.357, 4.074, 6.066], [6.7, 7.83, 8.532], [0.802, 9.751, 7.546], [1.594, 6.445, 9.801], [0.252, 5.694, 9.027], [4.373, 0.968, 5.968], [9.897, 6.681, 8.027], [2.63, 5.498, 6.084], [5.826, 3.092, 14.543], [3.447, 0.871, 8.969], [7.935, 1.011, 12.293], [0.782, 9.702, 10.046], [4.385, 2.736, 12.34], [8.15, 6.26, 12.237], [7.42, 2.819, 6.788], [1.883, 1.278, 8.786], [5.387, 5.183, 12.805], [0.444, 3.66, 5.978], [4.423, 2.023, 8.404], [1.805, 4.212, 6.709], [0.62, 0.262, 8.785], [10.135, 6.503, 17.676], [3.784, 10.035, 8.108], [9.432, 7.019, 6.487], [6.34, 7.835, 6.954], [5.688, 10.397, 12.149], [9.83, 5.338, 10.323], [5.982, 7.302, 9.927], [3.48, 4.936, 10.922], [8.34, 2.939, 5.38], [7.462, 1.465, 7.721], [4.271, 8.517, 13.357], [3.706, 0.813, 10.568], [5.568, 3.569, 13.043], [9.738, 6.165, 11.739], [3.455, 6.714, 15.962], [3.541, 6.37, 7.132], [8.438, 3.956, 7.464], [7.564, 0.025, 10.011], [2.795, 9.296, 5.81], [8.188, 2.541, 11.815], [5.598, 9.187, 6.39], [2.854, 6.244, 12.939], [0.24, 7.899, 5.943], [0.564, 9.032, 11.49], [7.738, 3.128, 20.602], [1.168, 1.667, 18.31], [1.304, 6.555, 18.658], [3.022, 2.911, 16.371], [7.737, 10.129, 20.603], [3.899, 1.374, 21.099], [6.345, 2.872, 17.271], [1.233, 6.623, 22.194], [7.781, 1.376, 22.56], [10.265, 6.625, 20.801], [10.264, 3.125, 20.803], [2.8, 3.076, 18.358], [2.528, 4.874, 22.571], [1.234, 3.123, 22.195], [9.083, 8.435, 19.03], [6.385, 0.169, 17.319], [9.329, 10.186, 17.008], [7.781, 4.875, 22.558], [6.488, 3.122, 22.189], [6.624, 8.412, 18.519], [9.151, 4.874, 21.087], [10.064, 3.072, 18.244], [10.039, 8.402, 16.67], [2.267, 10.297, 18.493], [0.087, 1.373, 22.615], [8.717, 4.617, 18.938], [5.379, 0.062, 14.804], [5.341, 1.372, 22.62], [8.188, 1.235, 15.015], [8.227, 7.625, 16.493], [1.234, 10.122, 22.195], [0.087, 4.874, 22.617], [2.487, 6.627, 20.613], [2.422, 7.592, 14.974], [6.364, 3.918, 18.844], [4.284, 4.396, 18.942], [6.45, 1.505, 15.758], [10.264, 10.123, 20.804], [10.207, 8.874, 14.755], [1.157, 4.399, 18.616], [5.012, 10.123, 20.808], [6.488, 6.622, 22.188], [2.528, 1.377, 22.572], [5.34, 8.372, 22.62], [10.424, 3.236, 14.429], [9.151, 1.374, 21.087], [3.37, 10.269, 16.883], [2.486, 3.128, 20.612], [7.738, 6.627, 20.602], [5.012, 9.072, 17.49], [10.022, 7.776, 11.439], [2.529, 8.376, 22.569], [3.9, 8.373, 21.098], [9.868, 3.335, 16.292], [7.998, 6.766, 18.234], [5.341, 4.873, 22.62], [7.78, 8.375, 22.557], [8.034, 9.18, 12.745], [7.998, 10.106, 18.455], [9.265, 10.374, 14.013], [0.086, 8.372, 22.617], [5.012, 3.123, 20.808], [6.467, 5.537, 17.812], [6.488, 10.122, 22.189], [9.152, 8.373, 21.087], [2.605, 6.396, 17.285], [3.704, 1.391, 19.03], [3.748, 8.72, 18.98], [5.012, 6.622, 20.806], [3.899, 4.873, 21.099], [2.486, 10.129, 20.613], [1.142, 8.624, 18.113], [4.763, 7.6, 16.228], [7.756, 7.781, 12.093], [1.611, 5.336, 13.309], [1.782, 2.012, 11.986], [1.709, 4.179, 14.358], [2.904, 4.077, 15.405], [0.174, 5.572, 12.897], [3.894, 5.26, 15.404], [3.061, 1.1, 15.619], [8.903, 1.496, 18.975], [3.991, 5.481, 12.194], [6.788, 5.321, 11.726], [3.405, 0.496, 13.204], [0.881, 1.086, 12.74], [5.625, 4.707, 16.114]]}, "structure_after_r2SCAN": {"cell_angstrom": [10.5, 10.5, 28.0], "elements": "O O O O O O Si O Si Si Si O O O O O Si Si Si O O O O O O Si Si Si O O O Si O O O O Si O O O O Si O O O O Si Si O O Si Si O O Si O O O O O Si Si Si Si O O O Si O O O Si O O Hf O O Hf O Hf O O O Hf O Hf O O O O Hf O Hf Hf Hf Hf O O O O O O Hf O O O Hf O Hf O O O O Hf O O Hf Hf O O O Hf O O Hf O Hf O O O Hf Hf O O O Hf Hf O O O O Hf O O O Be Be O O Be O O Li O Be Be O Be Li", "tags": "101110011011010001010010011000100001011110010000100011110011111001010101211122122221221112212111211211222111121122221212211221122111221221112221111111111111111", "positions_angstrom": [[8.149, 2.593, 10.13], [5.072, 6.774, 6.677], [6.438, 5.871, 10.32], [9.367, 3.248, 12.51], [1.772, 8.778, 12.338], [7.881, 7.636, 6.34], [1.552, 8.604, 6.682], [6.675, 8.368, 11.072], [3.196, 6.066, 9.79], [4.148, 9.952, 6.515], [7.156, 10.156, 11.592], [4.301, 7.351, 10.004], [2.979, 3.093, 6.584], [0.267, 1.525, 14.137], [3.766, 5.393, 8.407], [9.77, 1.144, 8.772], [4.413, 2.364, 6.816], [4.735, 10.141, 13.396], [8.202, 1.289, 9.176], [6.893, 3.66, 12.063], [1.189, 4.68, 8.166], [5.832, 3.13, 6.508], [-0.166, 10.47, 12.281], [2.469, 7.542, 7.547], [9.342, 5.638, 5.619], [2.728, 7.956, 13.32], [3.263, 1.598, 11.893], [9.357, 4.074, 6.066], [6.7, 7.83, 8.532], [0.802, 9.751, 7.546], [1.577, 6.468, 9.774], [0.252, 5.694, 9.027], [4.373, 0.968, 5.968], [9.897, 6.681, 8.027], [2.63, 5.498, 6.084], [5.552, 3.18, 14.387], [3.447, 0.871, 8.969], [7.879, 1.108, 12.28], [0.717, 9.728, 10.046], [4.334, 2.802, 12.102], [8.094, 6.325, 12.241], [7.42, 2.819, 6.788], [1.883, 1.278, 8.786], [5.327, 5.278, 12.712], [0.444, 3.66, 5.978], [4.423, 2.023, 8.404], [1.805, 4.212, 6.709], [0.62, 0.262, 8.785], [10.026, 6.631, 17.423], [3.784, 10.035, 8.108], [9.432, 7.019, 6.487], [6.34, 7.835, 6.954], [5.66, 10.488, 12.128], [9.811, 5.392, 10.326], [5.975, 7.337, 9.933], [3.423, 4.969, 10.907], [8.34, 2.939, 5.38], [7.462, 1.465, 7.721], [4.199, 8.617, 13.266], [3.664, 0.753, 10.565], [5.448, 3.651, 12.871], [9.672, 6.238, 11.725], [3.398, 6.835, 15.819], [3.541, 6.37, 7.132], [8.438, 3.956, 7.464], [7.581, 0.032, 10.025], [2.795, 9.296, 5.81], [8.128, 2.614, 11.742], [5.598, 9.187, 6.39], [2.777, 6.419, 12.775], [0.24, 7.899, 5.943], [0.436, 9.158, 11.518], [7.572, 3.308, 20.303], [1.015, 1.847, 17.998], [1.175, 6.718, 18.417], [2.944, 3.029, 16.132], [7.571, 10.309, 20.304], [3.733, 1.554, 20.8], [6.243, 3.139, 17.031], [1.068, 6.803, 21.895], [7.616, 1.556, 22.26], [10.1, 6.805, 20.502], [10.099, 3.305, 20.504], [2.663, 3.258, 18.084], [2.363, 5.054, 22.272], [1.068, 3.303, 21.896], [8.959, 8.633, 18.685], [6.192, 0.498, 17.262], [8.969, 10.248, 16.419], [7.615, 5.055, 22.258], [6.323, 3.302, 21.89], [6.539, 8.62, 18.094], [8.985, 5.054, 20.788], [9.938, 3.274, 17.971], [9.929, 8.477, 16.39], [2.127, 10.48, 18.184], [-0.078, 1.554, 22.316], [8.544, 4.803, 18.651], [5.431, -0.019, 14.806], [5.176, 1.553, 22.321], [8.018, 1.594, 14.882], [8.161, 7.604, 16.105], [1.069, 10.302, 21.896], [-0.079, 5.055, 22.318], [2.322, 6.807, 20.314], [2.313, 7.675, 14.864], [6.216, 4.15, 18.606], [4.114, 4.591, 18.68], [6.284, 1.706, 15.603], [10.098, 10.303, 20.505], [10.273, 8.993, 14.545], [1.013, 4.57, 18.363], [4.846, 10.303, 20.508], [6.322, 6.802, 21.889], [2.363, 1.557, 22.273], [5.175, 8.552, 22.321], [10.405, 3.492, 14.202], [8.986, 1.554, 20.788], [3.17, 10.455, 16.543], [2.32, 3.308, 20.313], [7.573, 6.807, 20.303], [4.877, 9.341, 17.15], [9.962, 7.843, 11.465], [2.363, 8.556, 22.27], [3.735, 8.553, 20.799], [9.809, 3.627, 16.039], [7.856, 6.926, 17.896], [5.175, 5.053, 22.321], [7.615, 8.555, 22.258], [7.968, 9.27, 12.796], [7.86, 10.297, 18.144], [9.162, 10.56, 14.126], [-0.079, 8.552, 22.318], [4.846, 3.303, 20.508], [6.286, 5.753, 17.556], [6.322, 10.302, 21.89], [8.986, 8.553, 20.788], [2.564, 6.519, 17.148], [3.545, 1.56, 18.739], [3.641, 8.957, 18.66], [4.847, 6.802, 20.507], [3.733, 5.053, 20.8], [2.32, 10.31, 20.314], [1.0, 8.79, 17.826], [4.676, 7.768, 16.011], [7.702, 7.863, 12.152], [1.601, 5.458, 13.153], [1.726, 2.002, 11.918], [1.774, 4.251, 14.103], [2.925, 4.186, 15.166], [0.1, 5.62, 12.9], [3.854, 5.402, 15.236], [2.734, 1.271, 15.273], [8.797, 1.639, 18.655], [3.947, 5.63, 12.118], [6.764, 5.397, 11.705], [3.445, 0.654, 13.254], [0.707, 1.199, 12.658], [5.602, 4.893, 15.864]]}, "run_times": ["melt and quench of 2 cells with the learned potential PET-MAD, 64 runs (159 atoms): 2,230 to 5,603 s each on 4 vCPUs (AMD EPYC, Intel Xeon).", "r²SCAN relaxation, 128 runs (159 atoms): 107 to 1,411 s each on 16 vCPUs (AMD EPYC, Intel Xeon).", "HSE06 single point, 4 runs (159 atoms): 487 to 757 s each on 16 vCPUs (AMD EPYC, Intel Xeon)."]}